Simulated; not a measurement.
{"formula": "BiRu2O7", "space_group": "I2_12_12_1", "property": "Bader charges", "method": {"name": "r²SCAN, with Bader's analysis of the density", "program": "our DFT code", "known_error": "In our tests on over 100 crystals, our DFT code's and VASP's mean charges of an element differed by 0.01 e in the median, and by about 0.3 e at most, in perchlorates, where our DFT code's match a calculation with all the electrons."}, "notes": ["Sites are numbered by element in the order of the structure's list, and are given only where an element's atoms differ by 0.05 e or more.", "A Bader charge is not an oxidation state: in a salt it's usually smaller, and in an alloy it also counts how the atoms share the space.", "Our own script averages the atoms' charges, and gives any maximum of the density on a bond between two like atoms of a non-metal or metalloid to those atoms.", "Electrons between the atoms, as in an electride, count as an atom's unless the density has a maximum there.", "The values leave out spin–orbit coupling.", "The remaining notes are on the crystal's structure and ground state.", "Without a U, r²SCAN can turn an insulating oxide or halide with moments into a metal.", "The magnetic orders were compared without spin–orbit coupling, which is strong on Ru, and can change which is lowest.", "r²SCAN can give a metal moments that are too large, or that the real one lacks, and can choose the wrong order."], "structure": {"cell": {"a": 7.161, "b": 7.246, "c": 10.181}, "sites": [["Bi", "4b", 0.25, 0.199, 0], ["Ru", "4a", 0.9912, 0, 0.25], ["Ru", "4b", 0.25, 0.7401, 0], ["O", "4c", 0, 0.25, 0.1755], ["O", "4c", 0, 0.25, 0.5532], ["O", "4c", 0, 0.25, 0.8996], ["O", "8d", 0.1907, 0.4376, 0.3728], ["O", "8d", 0.1929, 0.0477, 0.3785]], "relaxed_in": "r²SCAN", "starting_structure": "a calculated one from the Materials Project"}, "values": {"mean_charges_e": {"Bi": 2.24, "Ru": 2.16, "O": -0.94}, "charges_of_unlike_sites_e": {"Ru1": 2.13, "Ru2": 2.18, "O1": -1.03, "O2": -0.82, "O3": -0.96, "O4": -0.85, "O5": -1.02}, "mean_basin_volumes_Å3": {"Bi": 16.0, "Ru": 9.8, "O": 13.5}}, "ground_state": {"method": "r²SCAN", "program": "our DFT code", "energy_above_hull_meV_per_atom": 94, "magnetic_order": "antiferromagnetic"}, "run_times": {"this_property": ["Our DFT code, r²SCAN single point with Bader charges (40 atoms, 200 k-points, spin-polarised): 5.7 min on 16 vCPUs (AMD EPYC)."]}}